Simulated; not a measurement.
{"formula": "Ho(TeO3)Cl", "space_group": "Pnma", "property": "band gap under pressure", "method": {"name": "r²SCAN, from cells of slightly less and more volume with the shape and atoms relaxed, at 0 K", "program": "our DFT code", "known_error": "In our tests of r²SCAN on nine mostly stiff crystals without moments, the gap's dE/d ln V was on average 1.0 eV from the measured one and its dE/dP 7 meV per GPa, though a soft crystal's error per GPa can be many times that; none of those tests used our PAW files with 4f in the core."}, "notes": ["With 4f held in the core, the band edges are those of the other electrons, and the real crystal may have a 4f level between them.", "The slopes leave out spin–orbit coupling, which can change them.", "The remaining notes are on the crystal's structure and ground state.", "Ho is calculated as trivalent, with its 4f electrons held in the core, so their moment and levels are left out. Its PAW file is pslibrary's, regenerated with an added f projector that was set by agreement with VASP.", "The gap in r²SCAN is usually too narrow, but the 4f levels that are left out, above all Pr's and Tb's, can really lie inside a wide gap, and make the real one narrower still.", "The ground state's values with spin–orbit coupling are our DFT code's without it, plus the changes that VASP finds in r²SCAN, since our DFT code can't add it with our PAW files that hold 4f electrons in the core."], "values": {"gap_slope_with_pressure_meV_per_GPa": -103, "gap_slope_with_log_volume_eV": 3.85, "least_direct_gap_slope_with_log_volume_eV": 4.46, "hydrostatic_bulk_modulus_GPa": 37.2}, "structure": {"cell": {"a": 7.381, "b": 6.936, "c": 9.04}, "sites": [["Ho", "4c", 0.0914, 0.25, 0.0362], ["Te", "4c", 0.1857, 0.25, 0.6306], ["Cl", "4c", 0.4239, 0.25, 0.1904], ["O", "4c", 0.2407, 0.25, 0.8299], ["O", "8d", 0.143, 0.5663, 0.0667]], "relaxed_in": "r²SCAN", "starting_structure": "a measured one from the Crystallography Open Database"}, "ground_state": {"method": "r²SCAN", "program": "our DFT code", "energy_above_hull_meV_per_atom": 0, "band_gap_eV": 4.4, "band_gap_with_spin_orbit_eV": 4.37, "magnetic_order_without_4f_moments": "none"}, "notes_on_the_results": {"notes": ["With 2% less and more volume (steps of 0.02 in ln V), and the shape and atoms relaxed, the pressure changes by +0.81 and −0.68 GPa, which is a bulk modulus of 37.2 GPa. Each 1% of volume changes a by 0.84%, b by 0.15% and c by 0.01%.", "The r²SCAN gap changes by −81 meV when squeezed and by +73 meV when stretched, so dE/d ln V is 3.85 eV and dE/dP is −103.5 meV per GPa.", "The least direct gap changes by −93 meV when squeezed and by +85 meV when stretched, so its dE/d ln V is 4.46 eV and its dE/dP is −119.9 meV per GPa."]}, "run_times": {"this_property": ["Our DFT code, r²SCAN relaxation in a fixed cell, 6 runs (24 atoms, 96 k-points): from 19 s (3 steps) to 42 s (5 steps) on 16 vCPUs (AMD EPYC), summing to 3.3 min.", "Our DFT code, r²SCAN single point with band energies, 3 runs (24 atoms, 24 k-points): from 11 s (bands at 32 k-points) to 13 s (bands at 33 k-points) on 16 vCPUs (AMD EPYC), summing to 37 s.", "Together these used 62 vCPU-minutes."]}}